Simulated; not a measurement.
{"formula": "CeGdSi2I2", "space_group": "P3m1", "property": "band gap", "method": {"name": "HSE06, without phonons or spin–orbit coupling", "program": "dft", "known_error": "In our tests HSE06 left no gap in two magnets that are measured to have one of about 1 eV or more."}, "notes": ["The calculation keeps the crystal's symmetry, so it could miss a gap that needs orbitals or charges to order, or atoms to pair.", "The remaining notes are on the crystal's structure and ground state.", "r²SCAN leaves the 4f electron of trivalent Ce at the Fermi level, which can make an insulator a metal. A partly filled 4f shell has several states in r²SCAN, and a calculation can end in one that is up to 0.1 eV per atom above the lowest.", "Without a U, r²SCAN+rVV10 can turn an insulating oxide or halide with moments into a metal.", "r²SCAN+rVV10 can give a metal moments that are too large, or that the real one lacks, and can choose the wrong order."], "caution": "The crystal's structure or ground state is in some doubt; see the notes after the results.", "structure": {"cell": {"a": 4.134, "c": 11.581}, "sites": [["Ce", "1a", 0, 0, 0], ["Gd", "1a", 0, 0, 0.338], ["Si", "1b", "1/3", "2/3", 0.166], ["Si", "1c", "2/3", "1/3", 0.1801], ["I", "1b", "1/3", "2/3", 0.5157], ["I", "1c", "2/3", "1/3", 0.8124]], "relaxed_in": "r²SCAN+rVV10", "starting_structure": "a calculated one from the Open Quantum Materials Database"}, "values": {"band_gap_eV": 0.0}, "ground_state": {"method": "r²SCAN+rVV10", "program": "dft", "energy_above_hull_meV_per_atom": 3, "band_gap_eV": 0.0, "band_gap_with_spin_orbit_eV": 0.0, "magnetic_order": "antiferromagnetic"}, "notes_on_the_results": {"notes": ["The remaining notes are on the crystal's structure and ground state.", "The crystal's relaxation moved far from the starting structure."]}, "run_times": {"this_property": ["HSE06 single point with band energies, 2 runs (24 atoms, 25 k-points, bands at 13 k-points, spin-polarised): 48 min to 2.3 h each on 32 vCPUs.", "PBEsol+U single point, 2 runs (24 atoms, 6 k-points, spin-polarised): 53 s to 6.5 min each on 4 vCPUs (AMD EPYC).", "PBEsol+U search for the lowest filling of the orbitals (24 atoms, 6 k-points, spin-polarised, light settings): 1.9 min on 4 vCPUs (AMD EPYC).", "Together these used 98 vCPU-hours."]}}